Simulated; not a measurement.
{"formula": "Ba2Pt3InSn4", "space_group": "P-4m2", "property": "Mössbauer parameters", "of": {"nucleus": "119Sn"}, "method": {"name": "r²SCAN", "program": "dft", "known_error": "In our tests its isomer shifts missed 27 measured ones by 0.12 mm/s on average, and its splittings were typically a quarter off, and too large for tin(II)."}, "notes": ["The parameters are for atoms at rest. Velocities are for the γ ray of 23.87 keV. The splitting has the sign of eQVzz, for the excited level's tabulated quadrupole moment Q of −132 mb (Stone, IAEA, INDC(NDS)-0833, 2021). A site's number counts its element's sites in the structure's order.", "The isomer shift is against CaSnO₃ or SnO₂, from the density at the nucleus by a straight line that is fitted to the measured shifts of 27 sites. How well it ranks similar crystals hasn't been tested.", "Spin–orbit coupling is left out, which can move the gradients at and beside Pt, In and Sn. In our tests it moved some heavy elements' by next to nothing, and Bi's in Bi₂Se₃ by over half."], "values": {"sites": {"Sn1": {"isomer_shift_mm_per_s": 1.78, "quadrupole_splitting_mm_per_s": 0.79, "Vzz_1e21_V_per_m2": -9.58, "asymmetry": 0, "Vzz_axis": "along c"}, "Sn2": {"isomer_shift_mm_per_s": 1.79, "quadrupole_splitting_mm_per_s": 0.59, "Vzz_1e21_V_per_m2": -7.12, "asymmetry": 0, "Vzz_axis": "along c"}, "Sn3": {"isomer_shift_mm_per_s": 1.94, "quadrupole_splitting_mm_per_s": -0.08, "Vzz_1e21_V_per_m2": 0.95, "asymmetry": 0.66, "Vzz_axis": "at right angles to c"}}, "mean_isomer_shift_mm_per_s": 1.86}, "structure": {"cell": {"a": 4.763, "c": 11.148}, "sites": [["Ba", "2g", 0, 0.5, 0.2519], ["Pt", "1a", 0, 0, 0], ["Pt", "2g", 0, 0.5, 0.6165], ["In", "1b", 0.5, 0.5, 0], ["Sn", "1c", 0.5, 0.5, 0.5], ["Sn", "1d", 0, 0, 0.5], ["Sn", "2g", 0, 0.5, 0.8579]], "relaxed_in": "r²SCAN", "starting_structure": "a calculated one from the Alexandria database"}, "ground_state": {"method": "r²SCAN", "program": "dft", "energy_above_hull_meV_per_atom": 27, "magnetic_order": "none"}, "notes_on_the_results": {"notes": ["At Sn3, a coarser mesh of k-points changes the quadrupole splitting by 0.01 mm/s.", "By Löwdin's projections, Sn1's valence shell holds 1.39 s and 2.65 p electrons, of which the p orbital along the axis of Vzz holds 0.98 electrons, and the two across it 0.83 each on average; Sn2's valence shell holds 1.40 s and 2.66 p electrons, of which the p orbital along the axis of Vzz holds 0.97 electrons, and the two across it 0.85 each on average; Sn3's valence shell holds 1.34 s and 2.72 p electrons, of which the p orbital along the axis of Vzz holds 0.87 electrons, and the two across it 0.92 each on average. These counts move charge from anions to cations, so they compare only between sites with like neighbours, and to about 0.03 electron. In our tests an imbalance of under 0.2 electron followed the gradient poorly. In a few test crystals an s electron was worth about +3.6 mm/s of shift, and a p electron −0.4."]}, "run_times": {"this_property": ["r²SCAN single point with electric field gradients (10 atoms, 1,568 k-points): 29 s on 16 vCPUs (AMD EPYC).", "r²SCAN single point with electric field gradients (10 atoms, 726 k-points): 58 s on 4 vCPUs (AMD EPYC).", "r²SCAN single point (10 atoms, 384 k-points): 47 s on 4 vCPUs (AMD EPYC).", "Together these used 15 vCPU-minutes."]}}